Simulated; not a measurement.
{"formula": "EuBi2", "space_group": "I4_1/amd", "property": "altermagnetism and spin splitting", "method": {"name": "r²SCAN+rVV10", "program": "dft", "known_error": "Its classing of a given order agreed with a second analysis for all 137 antiferromagnets in our tests, so it is as sure as the calculated order and structure."}, "notes": ["These values belong to the calculated collinear order, which may well not be the real one, and another order would have others.", "In the calculated order, spins are opposed in all of the Eu–Eu pairs at 4.24 Å and in none at 4.67 Å. The real crystal's pattern can be another.", "The values leave out spin–orbit coupling.", "The remaining notes are on the crystal's structure and ground state.", "A real form can lie above another if it is made at high pressure or temperature. DFT can also misrank two forms, as r²SCAN puts rutile above anatase, and hcp Co above bcc.", "r²SCAN puts Eu's filled 4f levels too high, which narrows the gap of a compound of divalent Eu or closes it, and its volume can be 5% too small."], "caution": "Some of these results are doubtful; see the notes after them.", "structure": {"origin_choice": 2, "cell": {"a": 4.675, "c": 34.303}, "sites": [["Eu", "8e", 0, 0.25, 0.3016], ["Bi", "8e", 0, 0.25, 0.1229], ["Bi", "8e", 0, 0.25, 0.7817]], "relaxed_in": "r²SCAN+rVV10", "starting_structure": "a calculated one from the Materials Project"}, "values": {"is_altermagnet": false, "largest_spin_moment_within_a_sphere_μB": 6.86, "best_other_order_less_best_altermagnet_meV_per_magnetic_atom": -2.7}, "ground_state": {"method": "r²SCAN+rVV10", "program": "dft", "energy_above_hull_meV_per_atom": 9, "magnetic_order": "antiferromagnetic"}, "notes_on_the_results": {"notes": ["It isn't an altermagnet, since an inversion takes one spin's atoms to the other's, which makes the two spins' bands the same at every k-point. Of the orders that were searched, the best altermagnet lies within 4 meV per Eu of it, which is too close to rank. That compares the best order of each sort on the structure and k-points of the search's rougher runs, and so leaves out what each gains by relaxing.", "The remaining notes are on the crystal's structure and ground state.", "The crystal lies 9 meV per atom above another structure of this formula, one from the Materials Project in space group Cmcm.", "r²SCAN+rVV10 can choose the wrong magnetic order in a metal."]}}